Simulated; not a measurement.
{"step": "(CH3)3CNH2* → CH3C(CH3)CH3* + NH2*", "face": "β-Mo₂N(001)", "about": "Part of a network of reactions for the thermal atomic layer deposition of Mo2N on itself. The slab was cut from the crystal at rev-vdW-DF2's lattice (a = 4.244, c = 7.987 Å), and is 10.3 Å thick, with its lowest 67% of atoms held and Mo and N outermost. In rev-vdW-DF2 it had the lowest surface energy of 12 endings with the film's own formula, of 8 low-index faces that aren't polar, each in its smallest cell. In rev-vdW-DF2's tests of this slab with Cl, CO and an adatom, a finer k-mesh than the energies' moved an energy of adsorption by up to 0.03 eV (1.3%), a wider cell (where the site was the same) by 0.01 eV (0.4%), and more held layers by 0.01 eV (0.6%), where the percentages are of those energies' mean size. In rev-vdW-DF2 3.5% of the bulk crystal's phonon modes are imaginary, down to 125i cm⁻¹, so it may distort, though this slab didn't. By that functional's static energies this ending would take up more N wherever the film is stable, so a lone fragment here binds to a face that would probably be partly covered. Vibrations are taken on a rigid slab, so by the reduced mass the stretch of a bond to one of its N, other than H's, can be a quarter or more too low. The film is taken to be this form of the crystal, though it may grow in another, or be amorphous.", "method": "Plane-wave PAW DFT in our DFT code. rev-vdW-DF2 made the structures and vibrations, from starts that learned potentials proposed, and r²SCAN+rVV10, optB88-vdW and RPBE are single points on those structures. optB88-vdW is close kin to rev-vdW-DF2, so their agreement shows little, and RPBE has no dispersion, so it binds large fragments too weakly. A star marks what is adsorbed. Each fragment is alone in its cell on a clean face, where a film that grows is crowded and rough. Energies are electronic, with no zero-point energy unless they say so. The slab is Mo72N36, with its lowest 72 atoms held, in a cell of 1.08 nm² by 30 Å, with a dipole correction. Its k-mesh is 2×2 shifted for structures and 3×3 shifted for energies, which are extrapolated from a Gaussian smearing of 0.2 eV. Each energy had a search for lower electronic states. rev-vdW-DF2's also tested for a magnet, and the other methods have spin only where it found one. Wavenumbers are with the slab held still, so by the reduced mass the stretch of a bond to one of its atoms is too low, by up to about half where that atom is much the lighter. Reactants and products are each at their lowest found, and apart, from runs that aren't among those timed here. Free molecules and solids were relaxed in rev-vdW-DF2 too, in cells and meshes of their own, and each method has one cutoff for them and the slab. Atoms count as bonded within 1.22 times the sum of their covalent radii plus 0.1 Å, and hollows of different stacking aren't told apart.", "search": "The learned potential PET-MAD began 18 scans and 40 guesses with the bonds half made, and refined the lowest, which it also tried at 24 other places. Another learned potential climbed from 32 copies of the lowest tops. DFT tried 3 of the lowest paths, and a lower one may exist. Moves between sites and conformers are taken to be faster than the step. One calculator jumped between all these structures, which is the likely cause of any warning on its trajectory's energy.", "known_errors": ["Against 15 barriers of small molecules on Ru, Rh, Ir and NiAl, derived from measurements (three are those of functionals that match molecular beams, one of them RPBE), the mean absolute error was 0.41 eV (46% of the mean size) in rev-vdW-DF2, 0.50 (55%) in r²SCAN+rVV10, 0.35 (39%) in optB88-vdW and 0.16 (18%) in RPBE. On average rev-vdW-DF2 put the 7 from the gas 0.56 eV (77%) too low, the 5 splittings on the surface 0.29 eV (31%) too low and the 3 recombinations 0.28 eV (22%) too high. In rev-vdW-DF2, 29 differences between them of over 0.2 eV (0.87 on average) were 58% off, and 86% had the right sign. So rev-vdW-DF2 missed our pass mark (0.2 eV and 25%, with differences under 50% off and 85% right in sign). RPBE met it. Trends between faces are barely tested. No measured case had a halogen, a precursor or a large ligand, or was on Mo or a silicide.", "A random 162 steps were searched again on PET-MAD alone, about three times as hard and from another seed. In rev-vdW-DF2 its top was over 0.1 eV lower (about 14% of a typical barrier) in 24, and that much higher in 11. Only 10 of the lower ones were converged saddles that lead to the products, and those were at most 0.5 eV lower.", "As a test of the program alone, VASP made r²SCAN+rVV10 single points on the same structures for 1099 steps of smaller fragments without spin. Its barriers differed from our DFT code's by a mean 0.004 eV (0.6% of their mean size), and by at most 0.03."], "outcome": "The top is a saddle that was converged on DFT's forces, with a negative curvature along its mode. DFT relaxations from its two sides gave the structures before and after it. Those could stop at 0.05 eV/Å, so either may be a shelf and no true minimum.", "top_above_the_reactants_eV": {"rev-vdW-DF2": 1.31, "r²SCAN+rVV10": 1.38, "optB88-vdW": 1.3, "RPBE": 1.45, "range": "0.15 eV, 11% of their mean size (0.08 eV without RPBE)"}, "top_above_the_free_molecule_eV": {"rev-vdW-DF2": -0.28, "r²SCAN+rVV10": -0.37, "optB88-vdW": -0.38, "RPBE": 0.99, "range": "1.37 eV, 271% of their mean size (0.10 eV without RPBE)", "signs": "differ, but only by RPBE's"}, "reaction_energy_eV": {"rev-vdW-DF2": -0.3, "r²SCAN+rVV10": -0.43, "optB88-vdW": -0.32, "RPBE": 0.04, "range": "0.47 eV, 172% of their mean size (0.13 eV without RPBE)", "signs": "differ, but only by RPBE's"}, "rates": {"about": "By transition-state theory, at kT/h over the highest in free energy of the top and the two sides, with no tunnelling, diffusion or count of equivalent paths. Where two fragments meet, a constant is per site, and is to be multiplied by both coverages. The adsorbate's atoms vibrate harmonically on a rigid slab, with imaginary modes and those under 50 cm⁻¹ raised to that, which understates the entropy of what is loosely bound.", "°C": [200, 300, 400], "forward": {"rev-vdW-DF2_zero_point_change_to_the_top_eV": -0.21, "rev-vdW-DF2_prefactor_over_the_top_at_300_°C_per_s": "4.3e+12", "log10_rate_constant_per_s": {"rev-vdW-DF2": [0.9, 3.0, 4.5], "r²SCAN+rVV10": [0.1, 2.4, 4.0], "optB88-vdW": [1.0, 3.1, 4.6], "RPBE": [-0.7, 1.7, 3.4], "range": [1.7, 1.4, 1.2], "range_without_RPBE": [0.9, 0.7, 0.6]}}, "backward": {"rev-vdW-DF2_zero_point_change_to_the_top_eV": -0.07, "rev-vdW-DF2_prefactor_over_the_top_at_300_°C_per_s": "1.7e+13", "log10_rate_constant_per_s": {"rev-vdW-DF2": [-3.2, -0.3, 1.8], "r²SCAN+rVV10": [-5.3, -2.0, 0.3], "optB88-vdW": [-3.3, -0.3, 1.7], "RPBE": [-1.1, 1.4, 3.2], "range": [4.2, 3.4, 2.9], "range_without_RPBE": [2.1, 1.7, 1.5]}}, "from_the_gas": {"about": "Of an ideal gas that is trapped at every collision, and then either leaves or takes this step, on 15 sites a nm².", "collisions_per_site_and_s_at_10_Pa": [9400.0, 8600.0, 7900.0], "log10_chance_per_collision": {"rev-vdW-DF2": [-0.4, -0.9, -1.3], "r²SCAN+rVV10": [-0.1, -0.4, -0.8], "optB88-vdW": [-0.1, -0.3, -0.7], "RPBE": [-13.8, -12.1, -10.8], "range": [13.7, 11.8, 10.1], "range_without_RPBE": [0.3, 0.6, 0.6]}}}, "in_rev-vdW-DF2": {"apart": {"(CH3)3CNH2*": "N to 1 Mo", "CH3C(CH3)CH3*": "C to 1 Mo", "NH2*": "N to 2 Mo"}, "along_the_path": {"before": {"eV_against_the_top_on_the_structures_mesh": -1.33, "parting_C5–N14_Å": 1.51, "bonded": "N to 1 Mo"}, "top": {"eV_against_the_top_on_the_structures_mesh": 0.0, "parting_C5–N14_Å": 2.39, "bonded": "C to 1 Mo; H to 1 Mo; N to 1 Mo"}, "after": {"eV_against_the_top_on_the_structures_mesh": -0.14, "parting_C5–N14_Å": 3.31, "bonded": "C to 1 Mo; H to 1 Mo (×2); N to 1 Mo"}}, "at_the_top": {"bonds_to_the_slab_Å": {"C1–Mo(s)": [2.7], "H4–Mo(s)": [2.08], "N14–Mo(s)": [2.06]}, "own_bonds_Å": {"C1–H4": 1.19, "C1–C5": 1.45, "C5–C6": 1.48, "C5–C10": 1.49}, "bader_charge_e": -0.39, "bader_charges_e": {"C1": -0.09, "C5": 0.05, "C6": 0.03, "C10": 0.04, "N14": -1.05}, "work_function_eV": {"clean": 4.15, "with_it": 3.29}, "d_band_centre_of_the_bonded_atoms_when_clean_eV": -0.35, "largest_move_of_a_slab_atom_Å": 0.12, "wavenumbers_cm-1": "187i 67 99 103 131 153 174 215 236 268 338 391 420 448 481 512 675 744 777 885 926 973 982 991 1065 1232 1259 1276 1291 1347 1357 1363 1410 1424 1434 1455 1482 1975 2600 2665 2881 2918 2951 2997 3001 3007 3354 3451", "structure_Å": "C1 0.00 0.00 2.25; H2 -0.64 -0.84 2.55; H3 1.05 -0.39 2.12; H4 -0.38 0.34 1.18; C5 -0.11 1.19 3.07; C6 0.93 2.22 2.90; H7 0.79 3.10 3.55; H8 1.95 1.83 3.05; H9 0.94 2.62 1.84; C10 -0.89 1.13 4.35; H11 -1.77 0.48 4.26; H12 -1.21 2.13 4.68; H13 -0.26 0.72 5.17; N14 -1.81 2.38 1.90; H15 -1.54 3.23 2.40; H16 -2.60 1.96 2.40; Mo(s) 0.94 -0.41 -0.24; Mo(s) -1.94 2.49 -0.16"}}, "notes": ["No barrier was sought between the gas and its adsorbed state."], "run_times": ["a search for a fragment's poses with the learned potential PET-MAD (124 atoms): 905 s on 16 vCPUs (AMD EPYC).", "a search for a step's saddles with the learned potential PET-MAD (124 atoms): 947 s on 16 vCPUs (AMD EPYC).", "rev-vdW-DF2 search for a saddle and its ends in our DFT code, with the learned potential PET-MAD choosing the steps, 2 runs (124 atoms): 598 to 2,955 s each on 16 vCPUs (Intel Xeon).", "rev-vdW-DF2 relaxation of a slab in our DFT code (108 atoms): 56 s on 16 vCPUs (AMD EPYC).", "rev-vdW-DF2 single point on a slab in our DFT code, with a search for lower electronic states, 3 runs (108 to 124 atoms): 44 to 746 s each on 16 vCPUs (AMD EPYC, Intel Xeon).", "r²SCAN+rVV10 single point on a slab in our DFT code, with a search for lower electronic states, 2 runs (108 to 124 atoms): 206 to 355 s each on 16 vCPUs (AMD EPYC).", "optB88-vdW single point on a slab in our DFT code, with a search for lower electronic states, 2 runs (108 to 124 atoms): 89 to 107 s each on 16 vCPUs (AMD EPYC, Intel Xeon).", "RPBE single point on a slab in our DFT code, with a search for lower electronic states, 2 runs (108 to 124 atoms): 61 to 67 s each on 16 vCPUs (AMD EPYC, Intel Xeon).", "searches for saddles and their ends with a learned potential, and not DFT (124 atoms): 29 s on one shared H100.", "rev-vdW-DF2 force constants of an adsorbate by finite differences in our DFT code, 3 runs (124 atoms): 648 to 3,414 s each on 16 vCPUs (AMD EPYC, Intel Xeon)."]}